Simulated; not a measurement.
{"material": "amorphous Y₀.₈Si₀.₂O₁.₆ on InGaSb₂", "family": "amorphous insulators on silicon, germanium and other cubic channels", "design": {"channel": "InGaSb2", "host": "Y", "guest": "Si", "share": 0.2, "nitrogen": 0}, "what": "one periodic stack of amorphous Y₀.₈Si₀.₂O₁.₆ and InGaSb₂(001), with two interfaces", "formula": "Ga24In24Y52O116Sb40Si13", "method": "A stack is periodic, with two abrupt interfaces on InGaSb₂(001), and has no native oxide, interlayer, hydrogen or fixed charge. Both of the channel's faces end in Ga and In. The insulator has just enough extra anions to take the electrons of the faces' cut bonds. The channel is an unstrained, ordered cell of eight atoms, and not a random alloy. The insulator was melted and quenched between the faces by the learned potential PET-MAD, with every mass set to 25 u, under restraints that keep the channel whole, its back bonds free of anions, the anions apart and the film unpolarised. Then r²SCAN relaxed it for up to about eight steps at one k-point, with the channel's inner planes held, and lined up the two sides by the potentials at their atoms. The insulator's edges are medians over 6 cells of the glass alone, which PET-MAD quenched and r²SCAN relaxed. They are from PBE0 with 1/ε∞ of exact exchange, in one snapshot of PET-MAD's zero-point and 300 K vibrations. The channel's edges are HSE06's at r²SCAN's lattice, with the valence edge raised as spin–orbit coupling raises r²SCAN's. The code is our DFT code, but for the channel's lattice and spin–orbit shift and the glass's ε∞, which are VASP's.", "check_against_measurements": {"summary": "This method failed its check, against internal photoemission from one group on 12 channels and photoemission from seven groups on silicon. Between channels, a change in the insulator's conduction edge over the channel's valence edge was 0.68 eV off (root mean square), where 0.5 was allowed and predicting no change gives 0.70. A change of insulator was 0.69 eV off for electrons, against 0.64, and 0.87 for holes, against 0.92. Without silica, both were about twice as far off as predicting no change. Against internal photoemission, the conduction edges of insulators other than silica lay 0.5 eV too low on silicon, on average, and 0.5 eV too high on germanium. Barriers for holes were 0.7 eV too high on average, and Al₂O₃'s and HfO₂'s on silicon 0.9 to 2.3 eV too high. Nine of the alloy channels weren't compared, SiGe among them. The channel's gap, which the barrier for electrons subtracts, is unchecked, as are the density, the permittivity and the bonds.", "properties": {}}, "caveats": ["The potential feels no long-range field, and it sets where the ions near the interface end up, and so the interface's dipole. Melting eight pairs again in r²SCAN moved their mean barriers by up to 0.7 eV, and the standard errors leave that out.", "A stack has a gap if r²SCAN gives it over 0.3 eV at its one k-point. The others are averaged in, and the mean is unsound if they are the majority.", "By our own rule, a cell is partly crystallised if its cations' strongest Bragg peak is over half a perfect crystal's. Glassy ones have 0.15 to 0.4 of it, and some lie between.", "The hybrid's gaps of these glasses can miss those of real films by about 2 eV either way. Silica's is 9.9 eV against a measured 8.9 (Afanas'ev and Stesmans, 2000)."], "caution": "Some of these results are doubtful; see the notes after them.", "this_stack": {"electron_barrier_ev": 2.909, "hole_barrier_ev": 3.24, "r2scan_gap_at_one_k_point_ev": 1.035}, "mean_of_all_stacks": {"electron_barrier_ev": 3.152, "hole_barrier_ev": 2.999, "percent_with_a_gap": 100.0}, "partly_crystallised": false, "strongest_bragg_peak_of_the_cations": 0.183, "mean_atom_of_the_channel_faces": {"bonds_to_insulator_anions": 2.188, "bonds_to_insulator_cations": 0.0, "bonds_along_the_face": 0.0, "share_with_under_four_bonds": 0.125}, "largest_force_left_ev_angstrom": 0.42, "quench_ps": 13.8, "structure_from_learned_potential": {"lattice_angstrom": [[12.697, 0.0, 0.0], [0.0, 12.697, 0.0], [0.0, 0.0, 34.428]], "sites_fractional": [["Ga", 0.039, 0.0265, 0.4654], ["In", 0.2215, 0.2367, 0.4665], ["Ga", 0.9482, 0.4819, 0.4691], ["In", 0.289, 0.8203, 0.4592], ["Ga", 0.4798, 0.9979, 0.4574], ["In", 0.7953, 0.2748, 0.4775], ["Ga", 0.5438, 0.52, 0.4539], ["In", 0.7423, 0.7414, 0.4771], ["Sb", 0.0972, 0.3766, 0.4203], ["Sb", 0.386, 0.1511, 0.4167], ["Sb", 0.12, 0.887, 0.415], ["Sb", 0.3869, 0.6379, 0.4174], ["Sb", 0.639, 0.3651, 0.417], ["Sb", 0.8858, 0.1278, 0.422], ["Sb", 0.6142, 0.8667, 0.4192], ["Sb", 0.8806, 0.6385, 0.4216], ["Ga", 0.9966, 0.2499, 0.3701], ["In", 0.2609, 0.0135, 0.3702], ["Ga", 0.9996, 0.75, 0.3707], ["In", 0.2457, 0.4989, 0.3729], ["Ga", 0.5077, 0.2627, 0.3689], ["In", 0.7469, 0.9993, 0.3722], ["Ga", 0.5016, 0.7529, 0.3682], ["In", 0.7566, 0.5068, 0.3711], ["Sb", 0.1164, 0.125, 0.3227], ["Sb", 0.3836, 0.375, 0.3227], ["Sb", 0.1164, 0.625, 0.3227], ["Sb", 0.3836, 0.875, 0.3227], ["Sb", 0.6164, 0.125, 0.3227], ["Sb", 0.8836, 0.375, 0.3227], ["Sb", 0.6164, 0.625, 0.3227], ["Sb", 0.8836, 0.875, 0.3227], ["Ga", 0.0, 0.0, 0.2766], ["In", 0.25, 0.25, 0.2766], ["Ga", 0.0, 0.5, 0.2766], ["In", 0.25, 0.75, 0.2766], ["Ga", 0.5, 0.0, 0.2766], ["In", 0.75, 0.25, 0.2766], ["Ga", 0.5, 0.5, 0.2766], ["In", 0.75, 0.75, 0.2766], ["Sb", 0.1164, 0.375, 0.2305], ["Sb", 0.3836, 0.125, 0.2305], ["Sb", 0.1164, 0.875, 0.2305], ["Sb", 0.3836, 0.625, 0.2305], ["Sb", 0.6164, 0.375, 0.2305], ["Sb", 0.8836, 0.125, 0.2305], ["Sb", 0.6164, 0.875, 0.2305], ["Sb", 0.8836, 0.625, 0.2305], ["Ga", 0.0, 0.25, 0.1844], ["In", 0.25, 0.0, 0.1844], ["Ga", 0.0, 0.75, 0.1844], ["In", 0.25, 0.5, 0.1844], ["Ga", 0.5, 0.25, 0.1844], ["In", 0.75, 0.0, 0.1844], ["Ga", 0.5, 0.75, 0.1844], ["In", 0.75, 0.5, 0.1844], ["Sb", 0.1164, 0.125, 0.1383], ["Sb", 0.3836, 0.375, 0.1383], ["Sb", 0.1164, 0.625, 0.1383], ["Sb", 0.3836, 0.875, 0.1383], ["Sb", 0.6164, 0.125, 0.1383], ["Sb", 0.8836, 0.375, 0.1383], ["Sb", 0.6164, 0.625, 0.1383], ["Sb", 0.8836, 0.875, 0.1383], ["Ga", 0.9948, 0.0021, 0.0916], ["In", 0.2509, 0.2484, 0.0922], ["Ga", 0.9968, 0.5004, 0.0923], ["In", 0.2453, 0.753, 0.0926], ["Ga", 0.5082, 0.9944, 0.0932], ["In", 0.7489, 0.2507, 0.092], ["Ga", 0.4993, 0.5042, 0.0925], ["In", 0.7566, 0.7422, 0.0881], ["Sb", 0.1128, 0.3753, 0.0473], ["Sb", 0.3985, 0.1285, 0.0489], ["Sb", 0.1142, 0.8738, 0.0437], ["Sb", 0.3692, 0.6207, 0.0486], ["Sb", 0.6466, 0.4109, 0.0482], ["Sb", 0.8952, 0.1396, 0.0465], ["Sb", 0.6076, 0.8641, 0.0423], ["Sb", 0.9006, 0.6169, 0.0386], ["Ga", 0.0004, 0.3152, 0.9865], ["In", 0.2788, 0.9809, 0.0071], ["Ga", 0.0541, 0.7154, 0.9926], ["In", 0.2193, 0.5085, 0.9956], ["Ga", 0.5118, 0.2849, 0.0182], ["In", 0.7543, 0.0053, 0.0119], ["Ga", 0.4454, 0.7683, 0.9996], ["In", 0.8101, 0.5004, 0.9748], ["O", 0.8888, 0.5774, 0.8396], ["O", 0.1128, 0.7123, 0.6816], ["Si", 0.3818, 0.1441, 0.6461], ["O", 0.3929, 0.3559, 0.882], ["Y", 0.3421, 0.2919, 0.9332], ["Y", 0.0541, 0.5645, 0.8361], ["O", 0.1397, 0.4525, 0.7998], ["O", 0.914, 0.169, 0.6799], ["Y", 0.208, 0.762, 0.5561], ["O", 0.22, 0.0326, 0.8779], ["Y", 0.1692, 0.0138, 0.6106], ["O", 0.7592, 0.5888, 0.7532], ["O", 0.9306, 0.1135, 0.8888], ["Y", 0.3731, 0.0141, 0.5379], ["O", 0.0164, 0.7056, 0.8857], ["O", 0.3767, 0.0713, 0.6852], ["O", 0.9044, 0.8256, 0.7726], ["Y", 0.6793, 0.8606, 0.6639], ["Y", 0.3476, 0.9673, 0.9113], ["Y", 0.1151, 0.1035, 0.9223], ["Y", 0.2276, 0.0092, 0.7072], ["Y", 0.6477, 0.7517, 0.7611], ["O", 0.0164, 0.4733, 0.5168], ["O", 0.8325, 0.015, 0.7432], ["O", 0.2264, 0.9056, 0.816], ["Si", 0.9607, 0.0023, 0.8662], ["Y", 0.2739, 0.2732, 0.5724], ["O", 0.2745, 0.7364, 0.7733], ["Y", 0.5705, 0.9088, 0.8339], ["O", 0.6, 0.7397, 0.6341], ["O", 0.8474, 0.3522, 0.8218], ["O", 0.9385, 0.6316, 0.6324], ["O", 0.7236, 0.3633, 0.6296], ["O", 0.6, 0.8382, 0.8925], ["Y", 0.1923, 0.499, 0.5192], ["Y", 0.8888, 0.8875, 0.5516], ["Y", 0.1987, 0.0837, 0.8174], ["Y", 0.8757, 0.7535, 0.8327], ["Y", 0.287, 0.3784, 0.6882], ["O", 0.9143, 0.218, 0.6022], ["O", 0.813, 0.4387, 0.4843], ["Y", 0.4388, 0.2519, 0.773], ["Y", 0.5134, 0.4283, 0.8459], ["Y", 0.1242, 0.3133, 0.7617], ["O", 0.2299, 0.9365, 0.561], ["O", 0.0118, 0.7843, 0.5797], ["Si", 0.6192, 0.1376, 0.6577], ["O", 0.2792, 0.799, 0.8976], ["O", 0.8114, 0.0511, 0.5599], ["Y", 0.7019, 0.1345, 0.755], ["Y", 0.8141, 0.3088, 0.678], ["O", 0.4741, 0.5981, 0.6124], ["Y", 0.7243, 0.5243, 0.532], ["Si", 0.2237, 0.7533, 0.6601], ["O", 0.8649, 0.9236, 0.858], ["O", 0.4684, 0.4789, 0.4981], ["Si", 0.8676, 0.5424, 0.7353], ["O", 0.1121, 0.1326, 0.4926], ["O", 0.2268, 0.7017, 0.6162], ["O", 0.9653, 0.3963, 0.6381], ["O", 0.2014, 0.4994, 0.6577], ["O", 0.005, 0.1872, 0.9611], ["O", 0.6232, 0.6174, 0.4861], ["Y", 0.7451, 0.9126, 0.9064], ["O", 0.3316, 0.7235, 0.6817], ["Si", 0.9206, 0.6876, 0.9174], ["Y", 0.4985, 0.9683, 0.7262], ["O", 0.9745, 0.3447, 0.8894], ["O", 0.1732, 0.6533, 0.9713], ["O", 0.7602, 0.8798, 0.5083], ["Y", 0.7502, 0.256, 0.5735], ["O", 0.5526, 0.2028, 0.8491], ["O", 0.7669, 0.823, 0.7166], ["Si", 0.5741, 0.6679, 0.5968], ["O", 0.4085, 0.1458, 0.9056], ["O", 0.1295, 0.245, 0.8248], ["O", 0.5047, 0.738, 0.8204], ["O", 0.9658, 0.6179, 0.7263], ["Y", 0.0559, 0.7537, 0.7482], ["Y", 0.8081, 0.4614, 0.874], ["O", 0.5051, 0.1899, 0.6448], ["O", 0.3893, 0.1831, 0.5371], ["O", 0.6757, 0.2042, 0.6922], ["O", 0.2977, 0.3178, 0.7486], ["O", 0.6298, 0.3843, 0.5585], ["Si", 0.259, 0.8617, 0.7738], ["O", 0.6091, 0.9257, 0.7728], ["O", 0.34, 0.7847, 0.5141], ["O", 0.4766, 0.3322, 0.9711], ["O", 0.6067, 0.0166, 0.6739], ["O", 0.1087, 0.0858, 0.6722], ["O", 0.6672, 0.5792, 0.5926], ["O", 0.2599, 0.3382, 0.5115], ["O", 0.6837, 0.4952, 0.9372], ["Y", 0.3256, 0.6457, 0.9227], ["Y", 0.5174, 0.5033, 0.9497], ["O", 0.828, 0.6756, 0.5272], ["Y", 0.961, 0.226, 0.8388], ["Y", 0.9872, 0.372, 0.5711], ["O", 0.8949, 0.5619, 0.9242], ["O", 0.9217, 0.4488, 0.762], ["Y", 0.306, 0.5334, 0.6093], ["O", 0.1484, 0.1173, 0.7534], ["Si", 0.8618, 0.3412, 0.7756], ["Y", 0.5513, 0.4306, 0.6234], ["O", 0.1988, 0.8826, 0.6554], ["O", 0.4758, 0.5724, 0.8928], ["O", 0.3095, 0.5967, 0.5496], ["Y", 0.8607, 0.0612, 0.6251], ["Y", 0.7963, 0.5266, 0.632], ["O", 0.8953, 0.2631, 0.5296], ["Y", 0.6133, 0.6765, 0.8688], ["O", 0.6687, 0.0375, 0.8697], ["O", 0.1591, 0.8881, 0.7449], ["Y", 0.2498, 0.3759, 0.8422], ["O", 0.3439, 0.0802, 0.6077], ["O", 0.0204, 0.0485, 0.8279], ["O", 0.859, 0.3411, 0.974], ["O", 0.7391, 0.1628, 0.8147], ["O", 0.6967, 0.1368, 0.6203], ["Y", 0.6306, 0.4742, 0.737], ["O", 0.3478, 0.9396, 0.7551], ["O", 0.5324, 0.005, 0.5089], ["O", 0.5542, 0.8069, 0.7072], ["O", 0.9646, 0.8978, 0.706], ["O", 0.3696, 0.4917, 0.82], ["Si", 0.4396, 0.1412, 0.86], ["O", 0.6268, 0.5224, 0.6753], ["O", 0.2484, 0.0599, 0.956], ["O", 0.5428, 0.3803, 0.7812], ["O", 0.3812, 0.8821, 0.9757], ["O", 0.978, 0.9755, 0.5101], ["Y", 0.9928, 0.0851, 0.7263], ["Y", 0.9818, 0.7974, 0.6419], ["Y", 0.4898, 0.3286, 0.528], ["O", 0.343, 0.9721, 0.4746], ["O", 0.828, 0.8847, 0.6298], ["O", 0.8419, 0.4811, 0.6946], ["O", 0.3003, 0.245, 0.6477], ["Y", 0.968, 0.6279, 0.5561], ["O", 0.1442, 0.4706, 0.883], ["Si", 0.0875, 0.3785, 0.9095], ["Y", 0.4022, 0.635, 0.7894], ["Y", 0.8401, 0.1912, 0.9371], ["O", 0.6767, 0.2097, 0.5148], ["O", 0.0002, 1.0, 0.5958], ["Y", 0.9937, 0.1232, 0.5462], ["O", 0.7621, 0.3204, 0.7469], ["O", 0.0394, 0.9464, 0.8971], ["O", 0.1116, 0.6572, 0.5237], ["O", 0.1052, 0.3438, 0.6996], ["O", 0.3246, 0.4791, 0.9502], ["O", 0.4424, 0.0136, 0.853], ["O", 0.1647, 0.4285, 0.5771], ["Y", 0.4465, 0.6522, 0.5172], ["O", 0.41, 0.3837, 0.5835], ["O", 0.6602, 0.5142, 0.8513], ["Y", 0.4891, 0.6511, 0.6805], ["O", 0.534, 0.1274, 0.7518], ["O", 0.5275, 0.6123, 0.7456], ["O", 0.7365, 0.2379, 0.8878], ["Y", 0.0431, 0.5253, 0.6717], ["O", 0.0779, 0.4123, 0.955], ["O", 0.7092, 0.7647, 0.8221], ["O", 0.1728, 0.2778, 0.908], ["O", 0.4194, 0.4667, 0.667], ["Y", 0.058, 0.2427, 0.6483], ["Si", 0.8619, 0.8908, 0.7352], ["Y", 0.6968, 0.0357, 0.5116], ["O", 0.7714, 0.0331, 0.9532], ["O", 0.1245, 0.1891, 0.588], ["Y", 0.1398, 0.8314, 0.865], ["O", 0.951, 0.7488, 0.9575], ["O", 0.4608, 0.6693, 0.9612], ["O", 0.9471, 0.2426, 0.7696], ["O", 0.0638, 0.7247, 0.8121], ["O", 0.3559, 0.1916, 0.8275], ["Si", 0.6794, 0.1603, 0.8562], ["O", 0.5518, 0.7261, 0.5571], ["O", 0.8585, 0.4851, 0.5728], ["O", 0.8127, 0.7427, 0.8991]]}, "structure_after_r2scan": {"lattice_angstrom": [[12.697, 0.0, 0.0], [0.0, 12.697, 0.0], [0.0, 0.0, 34.428]], "sites_fractional": [["Ga", 0.0412, 0.0198, 0.4623], ["In", 0.2278, 0.2268, 0.4643], ["Ga", 0.956, 0.469, 0.4654], ["In", 0.2957, 0.8048, 0.4571], ["Ga", 0.4842, 0.9875, 0.4549], ["In", 0.8003, 0.2616, 0.4749], ["Ga", 0.5462, 0.5117, 0.4518], ["In", 0.7466, 0.7282, 0.475], ["Sb", 0.103, 0.3684, 0.4184], ["Sb", 0.3913, 0.1442, 0.4155], ["Sb", 0.1244, 0.8775, 0.4148], ["Sb", 0.3937, 0.6311, 0.4153], ["Sb", 0.641, 0.3582, 0.4153], ["Sb", 0.8915, 0.1232, 0.4192], ["Sb", 0.619, 0.8595, 0.4181], ["Sb", 0.8872, 0.6324, 0.4202], ["Ga", 0.997, 0.2482, 0.3684], ["In", 0.2591, 0.0098, 0.3702], ["Ga", 0.0002, 0.7495, 0.3699], ["In", 0.2461, 0.4981, 0.3725], ["Ga", 0.5075, 0.2608, 0.3678], ["In", 0.7475, 0.9981, 0.3722], ["Ga", 0.5031, 0.753, 0.3669], ["In", 0.7569, 0.5057, 0.3711], ["Sb", 0.1164, 0.125, 0.3227], ["Sb", 0.3836, 0.375, 0.3227], ["Sb", 0.1164, 0.625, 0.3227], ["Sb", 0.3836, 0.875, 0.3227], ["Sb", 0.6164, 0.125, 0.3227], ["Sb", 0.8836, 0.375, 0.3227], ["Sb", 0.6164, 0.625, 0.3227], ["Sb", 0.8836, 0.875, 0.3227], ["Ga", 0.0, 0.0, 0.2766], ["In", 0.25, 0.25, 0.2766], ["Ga", 0.0, 0.5, 0.2766], ["In", 0.25, 0.75, 0.2766], ["Ga", 0.5, 0.0, 0.2766], ["In", 0.75, 0.25, 0.2766], ["Ga", 0.5, 0.5, 0.2766], ["In", 0.75, 0.75, 0.2766], ["Sb", 0.1164, 0.375, 0.2305], ["Sb", 0.3836, 0.125, 0.2305], ["Sb", 0.1164, 0.875, 0.2305], ["Sb", 0.3836, 0.625, 0.2305], ["Sb", 0.6164, 0.375, 0.2305], ["Sb", 0.8836, 0.125, 0.2305], ["Sb", 0.6164, 0.875, 0.2305], ["Sb", 0.8836, 0.625, 0.2305], ["Ga", 0.0, 0.25, 0.1844], ["In", 0.25, 0.0, 0.1844], ["Ga", 0.0, 0.75, 0.1844], ["In", 0.25, 0.5, 0.1844], ["Ga", 0.5, 0.25, 0.1844], ["In", 0.75, 0.0, 0.1844], ["Ga", 0.5, 0.75, 0.1844], ["In", 0.75, 0.5, 0.1844], ["Sb", 0.1164, 0.125, 0.1383], ["Sb", 0.3836, 0.375, 0.1383], ["Sb", 0.1164, 0.625, 0.1383], ["Sb", 0.3836, 0.875, 0.1383], ["Sb", 0.6164, 0.125, 0.1383], ["Sb", 0.8836, 0.375, 0.1383], ["Sb", 0.6164, 0.625, 0.1383], ["Sb", 0.8836, 0.875, 0.1383], ["Ga", 0.9965, 0.001, 0.091], ["In", 0.2528, 0.2454, 0.0913], ["Ga", 0.996, 0.4993, 0.0912], ["In", 0.247, 0.75, 0.0911], ["Ga", 0.5088, 0.9938, 0.0931], ["In", 0.7481, 0.2511, 0.0907], ["Ga", 0.4979, 0.5046, 0.0913], ["In", 0.7575, 0.7403, 0.0885], ["Sb", 0.1108, 0.3704, 0.0451], ["Sb", 0.3941, 0.1183, 0.0464], ["Sb", 0.1098, 0.8716, 0.0414], ["Sb", 0.3642, 0.6104, 0.0461], ["Sb", 0.638, 0.4033, 0.0437], ["Sb", 0.8966, 0.1384, 0.0455], ["Sb", 0.6148, 0.8658, 0.0418], ["Sb", 0.8831, 0.604, 0.0375], ["Ga", 0.9974, 0.3016, 0.9852], ["In", 0.2834, 0.9649, 0.0027], ["Ga", 0.0261, 0.7134, 0.9943], ["In", 0.1954, 0.4983, 0.9869], ["Ga", 0.492, 0.2843, 0.0159], ["In", 0.7617, 0.0022, 0.007], ["Ga", 0.4725, 0.748, 0.0027], ["In", 0.7853, 0.4763, 0.9715], ["O", 0.8802, 0.5587, 0.8384], ["O", 0.1241, 0.6926, 0.6796], ["Si", 0.3862, 0.122, 0.6425], ["O", 0.399, 0.3482, 0.8856], ["Y", 0.3459, 0.2408, 0.9279], ["Y", 0.0381, 0.5196, 0.8237], ["O", 0.1549, 0.4282, 0.7929], ["O", 0.9163, 0.1548, 0.6771], ["Y", 0.2127, 0.7477, 0.5533], ["O", 0.2357, 0.059, 0.8744], ["Y", 0.1741, 0.9985, 0.6077], ["O", 0.7657, 0.5767, 0.7483], ["O", 0.9474, 0.0868, 0.8863], ["Y", 0.3738, 0.9989, 0.5342], ["O", 0.9991, 0.6935, 0.8847], ["O", 0.3756, 0.0449, 0.6805], ["O", 0.9193, 0.8028, 0.7701], ["Y", 0.6891, 0.8416, 0.663], ["Y", 0.349, 0.9584, 0.9], ["Y", 0.1192, 0.087, 0.9198], ["Y", 0.2258, 0.9895, 0.7049], ["Y", 0.6511, 0.7312, 0.758], ["O", 0.0241, 0.4592, 0.5133], ["O", 0.8435, 0.9883, 0.7388], ["O", 0.2281, 0.8868, 0.8182], ["Si", 0.976, 0.979, 0.8614], ["Y", 0.279, 0.2577, 0.5699], ["O", 0.2733, 0.7216, 0.7724], ["Y", 0.5771, 0.8904, 0.8276], ["O", 0.6125, 0.7193, 0.633], ["O", 0.8619, 0.3393, 0.819], ["O", 0.9471, 0.6148, 0.629], ["O", 0.7306, 0.3443, 0.6266], ["O", 0.5983, 0.8273, 0.8866], ["Y", 0.2001, 0.4854, 0.5163], ["Y", 0.8973, 0.8737, 0.5489], ["Y", 0.1996, 0.0686, 0.8137], ["Y", 0.879, 0.7308, 0.83], ["Y", 0.2934, 0.3604, 0.6828], ["O", 0.9211, 0.2002, 0.5989], ["O", 0.8205, 0.426, 0.4801], ["Y", 0.4455, 0.2377, 0.7684], ["Y", 0.5176, 0.4157, 0.8432], ["Y", 0.1355, 0.29, 0.7566], ["O", 0.2298, 0.9224, 0.5572], ["O", 0.0191, 0.7691, 0.5767], ["Si", 0.625, 0.1179, 0.657], ["O", 0.2741, 0.797, 0.8973], ["O", 0.8146, 0.0361, 0.5587], ["Y", 0.6972, 0.0848, 0.7522], ["Y", 0.8113, 0.2908, 0.6778], ["O", 0.4836, 0.5838, 0.6081], ["Y", 0.7306, 0.5079, 0.5286], ["Si", 0.2317, 0.7364, 0.6572], ["O", 0.8795, 0.8989, 0.8575], ["O", 0.4718, 0.4702, 0.496], ["Si", 0.8749, 0.5292, 0.7316], ["O", 0.1167, 0.1242, 0.4896], ["O", 0.2335, 0.6867, 0.6133], ["O", 0.9718, 0.3827, 0.6326], ["O", 0.2068, 0.4818, 0.6532], ["O", 0.0136, 0.1746, 0.9585], ["O", 0.6284, 0.6046, 0.4839], ["Y", 0.7466, 0.8983, 0.9019], ["O", 0.3412, 0.7086, 0.6782], ["Si", 0.9042, 0.6714, 0.9162], ["Y", 0.4944, 0.9477, 0.722], ["O", 0.9688, 0.3072, 0.8902], ["O", 0.1473, 0.6558, 0.9734], ["O", 0.7679, 0.8654, 0.5061], ["Y", 0.7558, 0.2372, 0.5708], ["O", 0.5676, 0.1832, 0.8395], ["O", 0.7768, 0.7977, 0.7146], ["Si", 0.5871, 0.6517, 0.5945], ["O", 0.441, 0.1237, 0.8988], ["O", 0.1305, 0.2277, 0.8213], ["O", 0.5133, 0.7278, 0.8107], ["O", 0.9724, 0.6051, 0.722], ["Y", 0.0708, 0.7303, 0.7458], ["Y", 0.7986, 0.4419, 0.8727], ["O", 0.5099, 0.1659, 0.6435], ["O", 0.3909, 0.1679, 0.5335], ["O", 0.6794, 0.183, 0.6925], ["O", 0.3057, 0.2935, 0.7411], ["O", 0.6344, 0.3673, 0.5546], ["Si", 0.26, 0.8479, 0.7749], ["O", 0.6234, 0.9228, 0.7663], ["O", 0.349, 0.7749, 0.5126], ["O", 0.4373, 0.3276, 0.9704], ["O", 0.6144, 0.997, 0.6735], ["O", 0.1092, 0.0679, 0.6692], ["O", 0.6766, 0.5597, 0.5904], ["O", 0.2742, 0.3281, 0.5084], ["O", 0.6705, 0.4619, 0.9283], ["Y", 0.3091, 0.6915, 0.9447], ["Y", 0.4863, 0.4906, 0.9384], ["O", 0.8329, 0.6593, 0.5245], ["Y", 0.9603, 0.2024, 0.8348], ["Y", 0.9939, 0.3578, 0.567], ["O", 0.8786, 0.5462, 0.9238], ["O", 0.9316, 0.4435, 0.7619], ["Y", 0.314, 0.5183, 0.6062], ["O", 0.1516, 0.1033, 0.7494], ["Si", 0.8702, 0.3314, 0.7723], ["Y", 0.5599, 0.416, 0.6193], ["O", 0.203, 0.8651, 0.6531], ["O", 0.4912, 0.5586, 0.8812], ["O", 0.3148, 0.5844, 0.5468], ["Y", 0.8666, 0.0435, 0.6227], ["Y", 0.8093, 0.5051, 0.6283], ["O", 0.8996, 0.2495, 0.5268], ["Y", 0.6223, 0.661, 0.8657], ["O", 0.6784, 0.0188, 0.8618], ["O", 0.1587, 0.8769, 0.7469], ["Y", 0.2533, 0.3605, 0.8414], ["O", 0.3507, 0.0598, 0.6035], ["O", 0.0215, 0.0306, 0.8213], ["O", 0.8571, 0.3243, 0.9697], ["O", 0.7571, 0.1413, 0.8076], ["O", 0.7027, 0.1198, 0.6197], ["Y", 0.6372, 0.4573, 0.7361], ["O", 0.3486, 0.9239, 0.7552], ["O", 0.535, 0.9904, 0.5066], ["O", 0.5599, 0.7895, 0.7051], ["O", 0.9749, 0.8699, 0.7019], ["O", 0.3735, 0.4683, 0.8152], ["Si", 0.4547, 0.1252, 0.8519], ["O", 0.6313, 0.4978, 0.6736], ["O", 0.2684, 0.0491, 0.9498], ["O", 0.5473, 0.3652, 0.7776], ["O", 0.3698, 0.8402, 0.9769], ["O", 0.9791, 0.9673, 0.5065], ["Y", 0.9941, 0.072, 0.7238], ["Y", 0.9901, 0.7789, 0.6397], ["Y", 0.4881, 0.317, 0.5246], ["O", 0.3472, 0.9579, 0.4702], ["O", 0.836, 0.8679, 0.6283], ["O", 0.857, 0.4634, 0.6913], ["O", 0.3073, 0.2248, 0.6432], ["Y", 0.9744, 0.6136, 0.5527], ["O", 0.1221, 0.4419, 0.8745], ["Si", 0.0814, 0.3548, 0.9063], ["Y", 0.4049, 0.617, 0.7868], ["Y", 0.8523, 0.18, 0.9311], ["O", 0.6853, 0.1911, 0.5113], ["O", 0.0052, 0.9843, 0.5921], ["Y", 0.9988, 0.1099, 0.5437], ["O", 0.7698, 0.3233, 0.7438], ["O", 0.0692, 0.9267, 0.8874], ["O", 0.1182, 0.6438, 0.5198], ["O", 0.1099, 0.3281, 0.695], ["O", 0.3092, 0.5175, 0.9447], ["O", 0.4449, 0.9995, 0.8423], ["O", 0.1713, 0.4117, 0.5731], ["Y", 0.4547, 0.6416, 0.5172], ["O", 0.4151, 0.3684, 0.5806], ["O", 0.6659, 0.4996, 0.8422], ["Y", 0.4968, 0.6308, 0.6776], ["O", 0.5291, 0.1062, 0.7468], ["O", 0.5292, 0.5942, 0.7423], ["O", 0.7507, 0.2182, 0.8795], ["Y", 0.0496, 0.5062, 0.6687], ["O", 0.0736, 0.3991, 0.9509], ["O", 0.7144, 0.7573, 0.8175], ["O", 0.1763, 0.2632, 0.9064], ["O", 0.4223, 0.4532, 0.6612], ["Y", 0.0587, 0.2268, 0.6447], ["Si", 0.8751, 0.8637, 0.7321], ["Y", 0.6997, 0.0183, 0.5105], ["O", 0.7769, 0.0225, 0.9474], ["O", 0.1308, 0.172, 0.5854], ["Y", 0.137, 0.7833, 0.8614], ["O", 0.9282, 0.7394, 0.9555], ["O", 0.4801, 0.6576, 0.9604], ["O", 0.9528, 0.2321, 0.7639], ["O", 0.0662, 0.6846, 0.8094], ["O", 0.3672, 0.1878, 0.8244], ["Si", 0.693, 0.1408, 0.8484], ["O", 0.5673, 0.7135, 0.5553], ["O", 0.8652, 0.4701, 0.5686], ["O", 0.7962, 0.7216, 0.8954]]}, "definitions": "The barrier for holes is the channel's valence edge less the insulator's, and that for electrons is the insulator's conduction edge less the channel's. By our own rule, the glass's valence edge passes over one filled level for every 20 anions, which in oxides usually puts it 0.2 to 0.7 eV under the highest, and with nitrogen can put it further. Its conduction edge passes over up to as many empty levels that are spread over fewer than ten atoms.", "notes_on_the_results": {"caveats": ["The channel has next to no gap in this calculation, and any that the real one has would lower the barrier for electrons."]}, "run_times": ["r²SCAN and HSE06 on the channel's crystal in our DFT code (8 atoms): 296 s on 16 vCPUs (Intel Xeon).", "melt, quench and vibrations of the glass with PET-MAD, 6 runs (104 atoms): 2,905 to 3,006 s each on 4 vCPUs (AMD EPYC).", "r²SCAN relaxation of the glass in our DFT code, 6 runs (104 atoms): 149 to 583 s each on 16 vCPUs (AMD EPYC, Intel Xeon).", "levels of the glass in our DFT code, once with HSE06 and twice with dielectric-dependent PBE0, 6 runs (104 atoms): 224 to 432 s each on 16 vCPUs (AMD EPYC, Intel Xeon).", "melt and quench of the insulator on the channel with PET-MAD, 10 runs (269 atoms): 813 to 1,860 s each on 16 vCPUs (AMD EPYC).", "r²SCAN relaxation of the stack in our DFT code, 10 runs (269 atoms): 345 to 575 s each on 16 vCPUs (AMD EPYC, Intel Xeon)."]}